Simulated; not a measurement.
{"formula": "NiSi", "space_group": "Pnma", "property": "the elastic constants, and the bulk, shear and Young's moduli", "method": {"name": "small strains, starting from the crystal as relaxed in BEEF-vdW", "program": "VASP 6.6.1", "run_in": "BEEF-vdW", "as_run": ["VASP strained the relaxed crystal, in BEEF-vdW."], "in_general": "The cell is strained slightly along each independent direction, its atoms are relaxed, and the elastic constants are read from the stresses, in the ground state's own method and magnetic order. The moduli are Hill's means for a dense polycrystal at 0 K. They say how a perfect crystal gives at first, and nothing of when it yields or breaks. Our DFT code, VASP or ABINIT gives the forces and stresses, and our own scripts fit the constants to them. Outside our DFT code they also relax the atoms, and they correct VASP's stress for its cutoff."}, "notes": ["VASP strained the relaxed crystal, in BEEF-vdW."], "caution": "Some of these results are doubtful; see the notes after them.", "structure": {"cell": {"a": 5.189, "b": 3.364, "c": 5.638}, "sites": [["Ni", "4c", 0.0087, 0.25, 0.1877], ["Si", "4c", 0.1775, 0.25, 0.5825]], "relaxed_in": "BEEF-vdW", "starting_structure": "a measured one from the Crystallography Open Database"}, "values": {"bulk_modulus_in_GPa": 161, "shear_modulus_in_GPa": 75, "Young's_modulus_in_GPa": 196}, "notes_on_the_results": {"notes": ["Elastic constants in GPa (atoms relaxed under strains of about 2%, x along a and y in the plane of a and b): C₁₁ = 260, C₁₂ = 157, C₁₃ = 86.5, C₂₂ = 204, C₂₃ = 143, C₃₃ = 222, C₄₄ = 104, C₅₅ = 125, C₆₆ = 123.", "A polycrystal, by Hill's mean: bulk modulus 161 GPa, shear modulus 75.4 GPa, Young's modulus 196 GPa, Poisson's ratio 0.30. The crystal is so anisotropic that the mean is only a rough guide, since Reuss's and Voigt's bounds put the shear modulus between 60.2 and 90.5 GPa."]}, "run_times": {"this_calculation": ["The learned potential PET-OMat, finite-difference Hessian to precondition DFT's relaxation, 6 runs (8 atoms): 7 to 13 s each on 4 vCPUs (Intel Xeon), summing to 56 s.", "VASP, BEEF-vdW relaxation in a fixed cell for the elastic constants, 6 runs (8 atoms, 3,120 k-points): from 22 min to 34 min (both of those: 3 steps) on 16 vCPUs, summing to 2.8 h.", "Together these used 44 vCPU-hours."]}}